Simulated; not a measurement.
{"formula": "BiMgF6", "space_group": "R-3", "property": "a calculation that gave no result", "of": {"calculation": "a fit to the energies of spin orders", "settings": {"transition": "Curie"}}, "method": {"name": "a fit to the energies of spin orders, for the crystal as relaxed in r²SCAN", "program": "The DFT code for the ground state"}, "notes": ["The remaining notes are on the crystal's structure and ground state.", "r²SCAN can choose the wrong magnetic order, or give one to a crystal that really has none."], "caution": "The crystal's structure or ground state is in some doubt; see the notes after the results.", "structure": {"cell": {"a": 5.236, "c": 14.4}, "sites": [["Bi", "3a", 0, 0, 0], ["Mg", "3b", 0, 0, 0.5], ["F", "18f", 0.0157, 0.3696, 0.247]], "relaxed_in": "r²SCAN", "starting_structure": "a calculated one from the Materials Project"}, "ground_state": {"method": "r²SCAN", "program": "dft", "energy_above_hull_meV_per_atom": 69, "magnetic_order": "ferromagnetic", "kind_of_order_is_decided_in_this_method": false}, "notes_on_the_results": {"notes": ["The calculation in r²SCAN gave no ordering temperature. The couplings were to be fitted to the energies of collinear orders. 13 runs were made, in cells of up to 16 atoms, of which 9 are left out, for moments that changed their sizes or directions. The k-meshes have 168 to 343 points. That leaves too few to fix the couplings, so there are no values. Spins that turn over or change size with their order don't follow a Heisenberg model.", "The remaining notes are on the crystal's structure and ground state.", "Learned potentials relaxed some other structures of this formula and put them higher, and DFT didn't calculate them, so one may still be lower.", "The magnetic order is undecided, since a rougher run with opposed spins, which are slight within the atomic spheres, ended near or below parallel spins and wasn't followed up.", "In r²SCAN, a gap as narrow as this crystal's is often half the real one, or less.", "By the formula's charges, its Bi has a partly filled s shell, so in the real crystal those ions may split into two valences, and have no moments. In our tests the lowest forms of BaBiO₃, SrBiO₃ and BiO₂ had two Bi sites and no moments."]}, "run_times": {"this_calculation": ["r²SCAN single point, 10 runs (spin-polarised): from 9 s (16 atoms, 196 k-points) to 26 s (16 atoms, 168 k-points) on 16 vCPUs (AMD EPYC), summing to 2.6 min.", "r²SCAN single point, 3 runs (8 atoms, 7×7×7 k-mesh, spin-polarised): 16 to 19 s each on 4 vCPUs (AMD EPYC), summing to 51 s.", "Together these used 44 vCPU-minutes."]}}